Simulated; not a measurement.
{"formula": "AgCu4F7", "space_group": "Imm2", "property": "effective masses", "method": {"name": "r²SCAN without spin–orbit coupling or phonons, as the bare bands' conductivity masses, averaged over each edge's carriers at 300 K", "program": "The DFT code and BoltzTraP2 26.3.1"}, "notes": ["A carrier's mass is the harmonic mean over directions.", "The distance to the next band is the least at one k-point, among the states within 0.1 eV of the edge.", "The masses are averaged over magnetic domains.", "The moments are held in their order, which a real crystal may have lost at 300 K. Another order, even of nearly the same energy, can halve or double a heavy mass.", "The remaining notes are on the crystal's structure and ground state.", "r²SCAN can choose the wrong magnetic order, or give one to a crystal that really has none."], "caution": "Some of these results are doubtful; see the notes after them.", "values": {"electron_mass_mₑ": 8.8, "electron_masses_by_direction_mₑ": {"along a": 5.0, "along b": 10, "along c": 23}, "electron_density_of_states_mass_mₑ": 12, "effective_density_of_conduction_states_at_300_K_per_cm3": 9.9e+20, "distance_to_the_next_conduction_band_of_its_spin_eV": 0.0, "hole_mass_mₑ": 6.3, "hole_masses_by_direction_mₑ": {"along a": 3.8, "along c": 6.1, "along b": 20}, "hole_density_of_states_mass_mₑ": 7.3, "effective_density_of_valence_states_at_300_K_per_cm3": 5e+20, "distance_to_the_next_valence_band_of_its_spin_eV": 0.0}, "structure": {"cell": {"a": 3.83, "b": 16.281, "c": 4.805}, "sites": [["Ag", "2a", 0, 0, 0], ["Cu", "4d", 0, 0.2419, 0.4811], ["Cu", "4d", 0, 0.4244, 0.1596], ["F", "2b", 0, 0.5, 0.8542], ["F", "4d", 0, 0.1274, 0.4996], ["F", "4d", 0, 0.2575, -0.0161], ["F", "4d", 0, 0.3579, 0.4765]], "relaxed_in": "r²SCAN", "starting_structure": "a calculated one from the Alexandria database"}, "ground_state": {"method": "r²SCAN", "program": "dft", "energy_above_hull_meV_per_atom": 120, "magnetic_order": "antiferromagnetic"}, "notes_on_the_results": {"notes": ["The gap of these bands, 0.37 eV, is well under HSE06's, 1.50, but HSE06 can overstate the gaps of such compounds, so either may be the nearer.", "The magnetic cell is twice as large as the crystal's primitive cell. That folds the bands, so the next band can be the same one, brought from another wavevector.", "The remaining notes are on the crystal's structure and ground state.", "Against the structure on which the magnetic orders were first compared, the lowest one's relaxation strains the crystal by up to 1.5% and shifts atoms by up to 0.07 Å.", "Without a U, the gap in r²SCAN of a compound with moments on an open d shell can be several times too narrow."], "on_the_method": {"known_error": "We have no test on magnets or on bands as narrow as its electrons' and holes', whose masses depend strongly on the functional, and whose real carriers often hop as small polarons."}}, "run_times": {"this_property": ["r²SCAN single point with band energies, 5 runs (24 atoms, 400 k-points, spin-polarised): from 2.0 min (bands at 1 k-point) to 4.2 min (bands at 320 k-points) on 16 vCPUs (AMD EPYC), summing to 17 min.", "BoltzTraP2, band interpolation and Boltzmann transport (24 atoms, 12 bands, 314 irreducible k-points): 7 s on 4 vCPUs (AMD EPYC).", "Together these used 4.4 vCPU-hours."]}}